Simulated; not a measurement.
{"formula": "La2ZnMnO6", "space_group": "P2_1/c", "property": "lattice thermal conductivity", "of": {"temperature_K": 600}, "method": {"name": "the phonons' Boltzmann equation with three-phonon, four-phonon and isotope scattering but none by spins, and wave-like tunnelling between branches, on forces from r²SCAN+U", "program": "The DFT code, phono3py 4.13 and FourPhonon 1.3, with our own scripts for the force constants", "known_error": "In our test of r²SCAN near 300 K on 7 crystals with such strongly damped phonons, it was typically a factor of 1.4 from the measured value, and mostly too low. None of those was a metal or a magnet, or held hydrogen."}, "notes": ["The crystal is taken as perfectly ordered, and any mixing of its elements on one kind of site, as in a solid solution, would usually lower the conductivity, and greatly if their masses differ widely.", "The conductivity is a mean over directions, for the perfect lattice as it is at 0 K, whether or not that survives to this temperature.", "The force constants were fitted to the forces in 36 randomly displaced supercells, with Born charges found by perturbation theory with PBEsol+U, on the crystal as relaxed in that, with a U of 3.9 eV on Mn.", "The strongest bonds set the cubic forces' share, which says little of a loosely held atom.", "The carriers' medians are weighted by the heat that each mode carries, and that of the free path needn't be the product of the other two. These medians follow whichever modes still carry the heat, so more scattering can raise them.", "Branches are counted from the lowest at each wavevector.", "The phonons' mesh has 405 wavevectors, and a listed mode's share of the heat is that of all its equivalent wavevectors together. The modes nearest Γ also stand for the longer waves that the mesh misses, so their shares, and those of the lowest frequencies, depend on the mesh.", "Tunnelling between branches is in the conductivity, and is left out of the shares of the heat and of the medians.", "The heat capacity and the diffusivity too are the vibrations' alone.", "Wavevectors q are in the reciprocal axes of the conventional cell.", "The remaining notes are on the crystal's structure and ground state.", "In our tests on oxides, the gap in r²SCAN with a U missed measured ones by 0.5 eV on average, and was about as often too wide as too narrow.", "r²SCAN+U can choose the wrong magnetic order, or give one to a crystal that really has none."], "caution": "Some of these results are doubtful; see the notes after them.", "structure": {"cell": {"a": 5.529, "b": 5.511, "c": 9.534, "beta": 125.23}, "sites": [["La", "4e", 0.2557, 0.0271, 0.7499], ["Zn", "2a", 0, 0, 0], ["Mn", "2d", 0.5, 0, 0.5], ["O", "4e", 0.1892, 0.0113, 0.2607], ["O", "4e", 0.2712, 0.7121, 0.038], ["O", "4e", 0.3288, 0.2305, 0.0388]], "relaxed_in": "r²SCAN+U (U = 1.7 eV on Mn)", "starting_structure": "a guess, made by putting other elements into another crystal's structure, and relaxing or resizing it with learned potentials"}, "values": {"conductivity_W_per_m_K": 2.0, "conductivity_by_axis_W_per_m_K": {"a": 2.2, "b": 1.9, "c": 2.1}, "principal_conductivities_W_per_m_K": [1.9, 1.9, 2.2], "isotopically_pure_conductivity_W_per_m_K": 2.0, "conductivity_in_100_nm_grains_W_per_m_K": 1.8, "conductivity_by_axis_within_one_100_nm_grain_W_per_m_K": {"a": 1.9, "b": 1.7, "c": 1.8}, "frequency_below_which_heat_is_carried_in_100_nm_grains_cm-1": {"50%": 63, "90%": 347}, "percent_of_heat_by_the_lowest_three_branches_in_100_nm_grains": 63, "lattice_thermal_diffusivity_mm2_per_s": 0.61, "isochoric_heat_capacity_MJ_per_m3_K": 3.29, "heat_carriers": {"median_free_path_nm": 11, "median_speed_km_per_s": 2.8, "median_lifetime_ps": 3.7, "percent_of_heat_capacity_that_carries_half_the_heat": 0.45}, "frequency_below_which_heat_is_carried_cm-1": {"50%": 57, "90%": 260}, "percent_of_heat_by_frequency_cm-1": {"0 to 50": 35, "50 to 100": 40, "100 to 150": 4, "150 to 200": 6, "200 to 250": 4, "250 to 300": 2, "300 to 350": 1, "350 to 400": 2, "400 to 450": 1, "450 to 500": 1, "over 500": 4}, "percent_of_heat_by_branch": {"1": 23, "2": 27, "3": 20, "4": 1, "5": 3, "6": 2, "7 to 60": 24}, "modes_that_carry_the_most_heat": [{"branch": 3, "at": "q = (1/9, 0, −1/5)", "equivalent_wavevectors": 2, "frequency_cm-1": 51, "speed_km_per_s": 6.3, "lifetime_ps": 11, "percent_of_heat": 4.9}, {"branch": 3, "at": "q = (1/9, 0, 0)", "equivalent_wavevectors": 2, "frequency_cm-1": 52, "speed_km_per_s": 5.9, "lifetime_ps": 9.4, "percent_of_heat": 4.0}, {"branch": 3, "at": "q = (1/9, 1/9, −1/5)", "equivalent_wavevectors": 4, "frequency_cm-1": 61, "speed_km_per_s": 5.4, "lifetime_ps": 4.4, "percent_of_heat": 2.5}, {"branch": 2, "at": "q = (0, 1/9, 0)", "equivalent_wavevectors": 2, "frequency_cm-1": 23, "speed_km_per_s": 3.3, "lifetime_ps": 21, "percent_of_heat": 2.4}, {"branch": 2, "at": "q = (0, 0, 1/5)", "equivalent_wavevectors": 2, "frequency_cm-1": 31, "speed_km_per_s": 3.5, "lifetime_ps": 15, "percent_of_heat": 2.2}, {"branch": 1, "at": "q = (1/9, 1/9, −1/5)", "equivalent_wavevectors": 4, "frequency_cm-1": 33, "speed_km_per_s": 3.0, "lifetime_ps": 12, "percent_of_heat": 2.2}, {"branch": 3, "at": "q = (1/9, 1/9, 0)", "equivalent_wavevectors": 4, "frequency_cm-1": 63, "speed_km_per_s": 5.2, "lifetime_ps": 3.8, "percent_of_heat": 2.0}, {"branch": 1, "at": "q = (1/9, 0, 0)", "equivalent_wavevectors": 2, "frequency_cm-1": 26, "speed_km_per_s": 3.2, "lifetime_ps": 17, "percent_of_heat": 2.0}], "heat_capacity_weighted_anharmonic_linewidth_percent_of_frequency": 6.1, "cubic_forces_at_classical_thermal_displacements_percent_of_harmonic": 20, "four_phonon_percent_of_heat_carrying_phonons_scattering": 12, "tunnelling_percent_of_conductivity": 32}, "ground_state": {"method": "r²SCAN+U", "program": "dft", "energy_above_hull_meV_per_atom": 0, "magnetic_order": "antiferromagnetic"}, "notes_on_the_results": {"notes": ["The direction of the lowest principal value lies along b.", "The forces are those of the antiferromagnetic state that was calculated, at 0 K. Its spins then have less symmetry than the crystal, so the fit averages the force constants over their domains, and misses the harmonic forces by 0.4%. Heat that the spins carry is left out, and so is their scattering of phonons. That scattering would lower the lattice's part, above all where the spins are disordered. In our test at 300 K, MnF₂, MnO and MnTe, and NiO and Fe₂O₃ with a U, came out at 0.7 to 1.4 times their measured conductivities, but Cr₂O₃ at 3.4 times.", "The conductivity would be 9% higher without four-phonon scattering, and unchanged in the relaxation-time approximation.", "Our own correction for the longest sound waves, which phono3py's mesh samples poorly, gives 12% of the conductivity.", "The grains' walls are taken to scatter every phonon. The conductivity in grains includes 0.65 W/(m K) of tunnelling, which was calculated again with the walls' scattering added to the modes' widths. The values by axis within one grain include tunnelling.", "Tunnelling isn't calculated again for the mean values without four-phonon scattering and with one isotope of each element, but is held at 0.65 W/(m K).", "By the fitted force constants, the lowest optical mode at Γ is 74 cm⁻¹, moving the atoms mostly along b, with 81% of its kinetic energy on La and 19% on O; and the lowest mode of the waves that double the cell, at q = (0, 0, 1/2), is 58 cm⁻¹, moving the atoms mostly along b, with 73% of its kinetic energy on La and 16% on O. A mode can be low because its atoms are heavy, so these shares needn't show which atom is held most loosely.", "At 600 K its phonons are strongly damped. Heat then also shifts their frequencies, which is left out, and can change the value by a third or more.", "A separate calculation of its harmonic spectrum, by frozen waves, found no imaginary mode at its own wavevectors."]}, "run_times": {"this_property": ["Drawing of randomly displaced supercells: 3 s on 4 vCPUs (AMD EPYC).", "r²SCAN+U single point, 40 runs (spin-polarised): from 23 s (120 atoms, 3 k-points) to 2.9 min (200 atoms, 6 k-points) on 16 vCPUs, summing to 43 min.", "PBEsol+U single point (40 atoms, 16 k-points, spin-polarised): 36 s on 4 vCPUs (AMD EPYC).", "PBEsol+U single point (40 atoms, 80 k-points, spin-polarised): 40 s on 16 vCPUs (AMD EPYC).", "PBEsol+U relaxation (40 atoms, 16 k-points, spin-polarised, 5 steps): 20 s on 16 vCPUs (AMD EPYC).", "PBEsol+U single point with band energies, 3 runs (40 atoms, 80 k-points, spin-polarised): from 75 s (bands at 34 k-points) to 96 s (bands at 20 k-points) on 16 vCPUs (AMD EPYC), summing to 4.4 min.", "PBEsol+U DFPT permittivity and Born charges with their ground state (40 atoms, 36 k-points, further k-points of its own for the field's response, spin-polarised): 2.5 min on 16 vCPUs (AMD EPYC).", "phono3py and FourPhonon, phonon Boltzmann transport with three-phonon scattering and randomly sampled four-phonon processes, after a fit of force constants to given forces (20 atoms, 405 three-phonon q-points): 6.4 min on 16 vCPUs (AMD EPYC).", "Together these used 15 vCPU-hours."]}}